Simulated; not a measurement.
{"formula": "CaRu2C2", "space_group": "I4/mmm", "property": "Bader charges", "method": {"name": "r²SCAN, with Bader's analysis of the density", "program": "our DFT code", "known_error": "In our tests on over 100 crystals, our DFT code's and VASP's mean charges of an element differed by 0.01 e in the median, and by about 0.3 e at most, in perchlorates, where our DFT code's match a calculation with all the electrons."}, "notes": ["A Bader charge is not an oxidation state: in a salt it's usually smaller, and in an alloy it also counts how the atoms share the space.", "Our own script averages the atoms' charges, and gives any maximum of the density on a bond between two like atoms of a non-metal or metalloid to those atoms.", "Electrons between the atoms, as in an electride, count as an atom's unless the density has a maximum there."], "caution": "The crystal's structure or ground state is in some doubt; see the notes after the results.", "structure": {"cell": {"a": 3.788, "c": 9.922}, "sites": [["Ca", "2a", 0, 0, 0], ["Ru", "4d", 0, 0.5, 0.25], ["C", "4e", 0, 0, 0.3291]], "relaxed_in": "r²SCAN", "starting_structure": "a guess, made by putting other elements into a structure that a learned potential had relaxed, and scaling its cell"}, "values": {"mean_charges_e": {"Ca": 1.42, "Ru": 0.26, "C": -0.97}, "mean_basin_volumes_Å3": {"Ca": 13.8, "Ru": 15.7, "C": 13.0}}, "ground_state": {"method": "r²SCAN", "program": "our DFT code", "energy_above_hull_meV_per_atom": 217, "magnetic_order": "none"}, "notes_on_the_results": {"notes": ["The remaining notes are on the crystal's structure and ground state.", "Another structure of this formula, one from Alexandria in space group Fddd, lies 211 meV per atom below the crystal."]}, "run_times": {"this_property": ["Our DFT code, r²SCAN single point with Bader charges (5 atoms, 1,200 k-points): 9 s on 4 vCPUs (AMD EPYC)."]}}